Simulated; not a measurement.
{"formula": "CsCdBr3", "space_group": "P6_3/mmc", "property": "point defect", "of": {"defect": "interstitial Cd"}, "method": {"name": "r²SCAN+rVV10 supercell at one k-point, searched from several starting structures in PBEsol, corrected for its size, and set against HSE06's band edges", "program": "VASP 6.6.1, with our DFT code for the band edges and the permittivity, and pydefect 0.10.1 for the correction"}, "notes": ["Charges from +2 to 0 were calculated, in a supercell of 50 atoms whose images lie 10.1 Å apart. There, at one mean-value k-point, away from Γ, VASP relaxed seven defect structures with PBEsol, and then, with r²SCAN+rVV10, the best at each charge that the defect held. A relaxation stops, often at its first step in the second functional, once it is predicted to gain under 4 meV more in the first or 8 meV in the second, and that gain is counted. One that runs out of steps may have up to 50 meV left. The size correction (after Kumagai and Oba) uses a static permittivity of 6.8 to 10.9 by axis.", "The remaining notes are on the crystal's structure and ground state.", "The gap of a halide in r²SCAN+rVV10 is typically 25 to 35% too narrow, by our tests."], "caution": "Some of these results are doubtful; see the notes after them.", "structure": {"cell": {"a": 7.637, "c": 6.656}, "sites": [["Cs", "2c", "1/3", "2/3", 0.25], ["Cd", "2a", 0, 0, 0], ["Br", "6h", 0.8321, 0.6642, 0.25]], "relaxed_in": "r²SCAN+rVV10", "starting_structure": "a measured one from the Crystallography Open Database"}, "values": {"host_band_gap_eV": 4.12, "stable_charges": [2, 1, 0], "further_charges_may_be_stable": true, "transition_levels": [{"charges": "+2/+1", "above_valence_band_eV": 2.32, "below_conduction_band_eV": 1.8}, {"charges": "+1/0", "above_valence_band_eV": 2.64, "below_conduction_band_eV": 1.48}], "formation_energy_with_fermi_level_at_valence_band_top_eV": {"+2": -2.47, "+1": -0.15, "0": 2.49}, "formation_energy_with_fermi_level_in_mid_gap_eV": 1.65, "growth_for_these_energies": {"favours_the_defect": "most", "chemical_potentials_from_elements_at_0_K_eV": {"Cd": 0.0}, "in_equilibrium_with": ["elemental Cd"]}, "opposite_growth": {"chemical_potentials_from_elements_at_0_K_eV": {"Cd": -1.21}, "in_equilibrium_with": ["Br₂ gas at 1000 K and 1 bar", "solid CsBr from the Materials Project"], "adds_to_formation_energy_eV": 1.21}, "unpaired_electrons": {"+2": 0, "+1": 1, "0": 0}, "capture_of_a_carrier": {"charge_before": 1, "captures": "hole", "zero_phonon_line_eV": 2.32, "relaxation_energy_eV": 1.02, "mean_phonon_energy_meV": 15, "huang_rhys_factor": 66.7, "classical_barrier_to_nonradiative_capture_eV": 0.41, "emission_peak_if_radiative_eV": 1.3, "emission_width_at_300_K_eV": 0.55}}, "ground_state": {"method": "r²SCAN+rVV10", "program": "our DFT code", "energy_above_hull_meV_per_atom": 0, "magnetic_order": "none"}, "notes_on_the_results": {"notes": ["Aligned by the mean electrostatic potential, HSE06's valence-band top lies 0.41 eV below r²SCAN+rVV10's, and its conduction-band bottom 0.19 eV above r²SCAN+rVV10's, whose gap is 3.51 eV with the supercell's settings. Unless it is said below, a deep level stays put while those edges move, so its depth changes by that edge's shift.", "At a charge of +2, it has 4 Br at 2.64 to 2.71 Å. At a charge of +1, with one unpaired electron and 50% of the atoms' spin on one Cd, it has 4 Br at 2.88 to 2.90 Å and 2 Cs at 3.40 Å. At a charge of 0, it has 4 Br at 3.17 Å, 2 Cs at 3.38 Å and 2 Cd at 3.78 Å.", "At a charge of +1 the defect can capture a hole from the valence-band top, which frees 2.32 eV. The atoms then move, by 6.4 amu^½ Å in mass-weighted distance, and give 1.02 eV to phonons, so the emission peaks at 1.30 eV. Of that relaxation, 0.27 eV is the correction for the cell's size, mostly for the ions' polarisation beyond it. The motion and its forces are only those within the cell. By the forces that set off that motion, the phonons' mean energy is 15 meV, and so the Huang–Rhys factor is 67. That makes the band 0.30 eV wide at half its height in the cold, and 0.55 eV at 300 K. The two states' parabolas cross 0.41 eV up, which is the classical barrier to capture without light. Any error in HSE06's gap passes into these energies. Stiff modes rule the phonons' mean energy, so the Huang–Rhys factor is a lower bound. The hole is taken from its band's edge, though by this method it first traps itself in this crystal, by 0.40 eV, which would lower the zero-phonon line by as much. In our tests in GaN, this method's emission peaks were 0.15 to 0.9 eV too low.", "No run was made at a negative charge, since the search stops where PBEsol shows no level of the defect's own for more electrons, so such a state isn't ruled out.", "Br₂ is taken as no richer than at 1000 K and 1 bar, and all else is at 0 K. With the Fermi level less than 1.24 eV above the valence-band top its energy is below zero, so it would form until it had pushed the Fermi level back.", "Each charge's spin was chosen at a k-point that splits degenerate levels, and in PBEsol unless another came close there, so a higher one may be the true one. Only its likeliest places were calculated, so a lower one may have been missed. Only the nearest neighbours are listed, so longer bonds may be left out. HSE06 often makes so wide a gap too narrow, by a few tenths of an eV or, in the widest, by over 2 eV, so levels may lie further from one edge or both than is given, and one just inside the true gap may be missed. The edges' error also passes into the formation energies of charged states, and of those with a shallow or localised carrier.", "The remaining notes are on the crystal's structure and ground state.", "The crystal's relaxation began in space group P6_3mc with 10 atoms in the primitive cell, and ended within 0.03 Å of the higher symmetry of space group P6_3/mmc."], "on_the_method": {"known_error": "This sort of defect wasn't checked systematically, but donors' levels deeper than 0.1 eV were 0.4 eV from measured ones on average, and anion vacancies' 0.6 eV; formation energies were 0.5 eV off for Schottky and Frenkel pairs, nearly all in halides, and a like calculation of neutral oxygen vacancies was 0.8 eV off."}}, "run_times": {"this_property": ["Our DFT code, r²SCAN single point, 2 runs (10 atoms): 8 s (36 k-points) and 14 s (150 k-points) on 4 vCPUs (AMD EPYC).", "Our DFT code, r²SCAN single point with band energies, 2 runs (10 atoms, 36 k-points): 10 s (bands at 8 k-points) and 17 s (bands at 40 k-points) on 4 vCPUs (AMD EPYC).", "Our DFT code, HSE06 single point with band energies (10 atoms, 3×3×3 k-mesh, bands at 1 k-point): 64 s on 16 vCPUs (Intel Xeon).", "Our DFT code, r²SCAN single point with band energies (10 atoms, 80 k-points, bands at 4 k-points): 14 s on 4 vCPUs (Intel Xeon 6975P-C).", "Our DFT code, r²SCAN DFPT Γ-point phonons, permittivity and Born charges with their ground state (10 atoms, 36 k-points, further k-points of its own for the field's response): 2.8 min on 4 vCPUs (Intel Xeon Platinum 8175M).", "pydefect, finite-size charge corrections, 9 runs: 2 to 5 s each on 4 vCPUs (AMD EPYC), summing to 28 s.", "Its runs, timed or not, include those on the perfect crystal, and any on an element, but not those behind its hull of competing phases."]}}